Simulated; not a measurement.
{"formula": "Ba2MnGe2O7", "space_group": "P-42_1m", "property": "dielectric response", "method": {"name": "r²SCAN+U (U = 1.7 eV on Mn) finite displacements for the vibrations and the Born charges, by forces and Berry phases, and HSE06 perturbation theory for the electronic permittivity, at 0 K, in its magnetic order", "program": "dft", "known_error": "In our tests of this method on magnetic insulators in which HSE06 gave a value, most of them with a U, the electronic permittivity was typically 5% from the measured one (12 crystals, whose mean errors reached 10%), and the static one typically 7% (15, many measured at room temperature, whose mean errors reached 21%)."}, "notes": ["Perturbation theory here doesn't take r²SCAN with spin, so the electronic permittivity is HSE06's, on the same structure.", "The indices and the reflectance, at normal incidence, hold well below the gap and above the vibrations, and the polarisability is by Clausius and Mossotti's relation. A single permittivity is a mean over directions, and the single index and the reflectance follow from the mean electronic permittivity. The principal indices are listed lowest first, and the birefringence is their spread.", "Tensors have x along a and y in the plane of a and b, and a Born tensor is that of the atom at its site's listed position, with a row for each direction of the field. An element's sites are numbered in the structure's order.", "The listed frequencies are harmonic, at Γ and transverse, with each degenerate set given once. Stability away from Γ wasn't calculated.", "The static permittivity is for a cell that keeps its shape, so it leaves out any part from a piezoelectric strain.", "The remaining notes are on the crystal's structure and ground state.", "In our tests on oxides of divalent Mn or Ni, the gap in r²SCAN with a U was mostly too narrow, by up to 1.8 eV.", "r²SCAN+U can choose the wrong magnetic order, or give one to a crystal that really has none."], "values": {"static_permittivity": 9.07, "electronic_permittivity": 3.0, "ionic_permittivity": 6.08, "refractive_index": 1.73, "principal_refractive_indices": [1.73, 1.73, 1.731], "birefringence": 0.001, "reflectance_below_the_gap": 0.072, "electronic_polarisability_Å3_per_formula_unit": 19.2, "static_permittivity_tensor": [[9.73, 0, 0], [0, 9.73, 0], [0, 0, 7.76]], "electronic_permittivity_tensor": [[2.99, 0, 0], [0, 2.99, 0], [0, 0, 3.0]], "born_charges_e": [{"site": "Ba", "mean": 2.65, "tensor": [[2.56, 0.36, -0.16], [0.36, 2.56, -0.16], [-0.04, -0.04, 2.82]]}, {"site": "Mn", "mean": 2.11, "tensor": [[2.45, -0.02, 0], [0.02, 2.45, 0], [0, 0, 1.42]]}, {"site": "Ge", "mean": 3.0, "tensor": [[3.01, 0.07, 0.04], [0.07, 3.01, 0.04], [-0.02, -0.02, 2.99]]}, {"site": "O1", "mean": -2.07, "tensor": [[-2.26, 0.84, 0], [0.84, -2.26, 0], [0, 0, -1.7]]}, {"site": "O2", "mean": -1.86, "tensor": [[-1.63, -0.12, -0.06], [-0.12, -1.63, -0.06], [-0.01, -0.01, -2.32]]}, {"site": "O3", "mean": -1.9, "tensor": [[-1.73, -0.25, 0.12], [-0.31, -2.31, -0.05], [0.09, 0, -1.67]]}], "infrared_active_frequencies_cm-1": [63, 93, 97, 108, 122, 142, 142, 152, 167, 170, 216, 221, 245, 267, 271, 306, 383, 393, 408, 446, 455, 480, 696, 700, 755, 760, 763, 843], "permittivity_that_each_adds": [0.03, 0.34, 1.17, 0.04, 0.61, 0.0, 0.25, 0.22, 0.54, 0.37, 0.01, 0.23, 0.02, 0.03, 0.0, 1.34, 0.06, 0.05, 0.04, 0.11, 0.0, 0.13, 0.21, 0.1, 0.01, 0.0, 0.12, 0.02], "other_optical_frequencies_cm-1": [54, 82, 86, 105, 109, 120, 121, 142, 193, 204, 220, 241, 296, 298, 357, 370, 412, 433, 491, 704, 762, 767, 774], "highest_polar_longitudinal_frequency_cm-1": 853}, "structure": {"cell": {"a": 8.522, "c": 5.531}, "sites": [["Ba", "4e", 0.1656, 0.6656, 0.4922], ["Mn", "2a", 0, 0, 0], ["Ge", "4e", 0.361, 0.861, 0.0448], ["O", "2c", 0, 0.5, 0.8372], ["O", "4e", 0.3618, 0.8618, 0.7329], ["O", "8f", 0.0784, 0.1891, 0.8062]], "relaxed_in": "r²SCAN+U (U = 1.7 eV on Mn)", "starting_structure": "a calculated one from the Materials Project"}, "ground_state": {"method": "r²SCAN+U", "program": "dft", "energy_above_hull_meV_per_atom": 0, "magnetic_order": "antiferromagnetic"}, "notes_on_the_results": {"notes": ["Of the 6.08 that the ions add to the mean permittivity, 1.34 comes from the vibration at 306 cm⁻¹ (kinetic energy 74% O and 25% Ge), 1.17 from that at 97 cm⁻¹ (41% Ba, 26% O, 18% Ge and 15% Mn) and 0.61 from that at 122 cm⁻¹ (60% Ba, 26% Mn and 12% O). The lowest vibration that adds 0.1 or more is at 93 cm⁻¹ (77% Ba and 13% Ge), and adds 0.34. The polar vibrations' mean frequency, weighted by what each adds and taken over inverse squares, is 146 cm⁻¹.", "The lowest optical vibration's kinetic energy is 90% Ba, and the highest one's 96% O.", "For comparison, the crystal was relaxed again and calculated wholly in PBEsol, with a U of 3.9 eV on Mn. Its volume there is 1.3% smaller. Its gap on the k-mesh is then 2.51 eV. That gives a mean electronic permittivity of 3.37 and a static one of 10.0, with the lowest vibration at 52 cm⁻¹. That relaxation, and any run in PBEsol with phonons or Berry phases, count in this record's times, but not in its values."]}, "run_times": {"this_property": ["r²SCAN+U finite-difference Γ-point phonons with their ground state (24 atoms, 54 k-points, spin-polarised): 23 min on 16 vCPUs (Intel Xeon).", "r²SCAN+U single point with Berry-phase polarisation, 24 runs (24 atoms, 96 k-points, spin-polarised): 24 to 69 s each on 16 vCPUs, summing to 16 min.", "HSE06 single point (24 atoms, 12 k-points, spin-polarised): 29 s on 16 vCPUs (AMD EPYC).", "HSE06 DFPT permittivity and Born charges with their ground state (24 atoms, 12 k-points, further k-points of its own for the field's response, spin-polarised): 6.7 min on 32 vCPUs (Intel Xeon).", "PBEsol+U single point (24 atoms, 24 k-points, spin-polarised): 22 s on 4 vCPUs (AMD EPYC).", "PBEsol+U single point (24 atoms, 90 k-points, spin-polarised): 16 s on 16 vCPUs (AMD EPYC).", "PBEsol+U relaxation (24 atoms, 24 k-points, spin-polarised, 6 steps): 17 s on 16 vCPUs (AMD EPYC).", "PBEsol+U single point with band energies, 2 runs (24 atoms, 90 k-points, spin-polarised): 19 s (bands at 6 k-points) and 25 s (bands at 27 k-points) on 16 vCPUs (AMD EPYC).", "PBEsol+U DFPT Γ-point phonons, permittivity and Born charges with their ground state (24 atoms, 54 k-points, further k-points of its own for the field's response, spin-polarised): 2.1 min on 16 vCPUs (AMD EPYC).", "Together these used 15 vCPU-hours."]}}